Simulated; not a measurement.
{"material": "Au(001) on Nb₂O₅(110) (B-type pentoxide structure)", "family": "metal films on oxides and halides", "design": {"metal": "Au(001)", "substrate": "Nb2O5(110)"}, "interface": "Au(001) on Nb₂O₅(110) (B-type pentoxide structure)", "metal_structure": "fcc", "model": "A clean film on a clean face, at 0 K. It is strained to a common cell with at least six of its atoms to a layer, and never to a smaller one or a multiple of that, even where the two lattices match, so it usually meets the face at many different sites. The work of adhesion is the work to part them, or twice the metal's surface energy if that is less. The contact angle follows from it by the Young–Dupré equation.", "method": "r²SCAN+rVV10 with PAW at 450 eV, in the DFT code. The learned potential PET-MAD searched for the face's reconstruction and the film's placing, and DFT relaxed the lowest that it found, with the ceramic's lower half held and the film's outer layers rigid. There is no dipole correction. Each material's crystal and surface energy, and an insulator's band edges, were calculated once beforehand, and aren't among this design's timed runs.", "check_against_measurements": {"summary": "The work of adhesion was compared with published wetting, mostly read at second hand (Harding 1970, Ogino 1973, Li 1992, Gladkikh 2015, and others). Nearly all is of liquid drops, whose works were divided by 0.78, the median ratio of the liquids' measured tensions to the calculated surface energies. On 46 pairs, changes were 0.73 J/m² off, against 0.84 for predicting none, but changes of substrate alone were no better than predicting none, and Fe, Co and Ni on silica came out about 1 J/m² too low. So the least change is supported only for a change of metal. A single contact angle, fitted to all pairs, does better, at 0.60. Pairs that reacted in the laboratory were left out, though some are allowed here, such as Ti on MgO. The angle was not scored, and the height and the barrier are unchecked. Three pairs that were found later, on Y₂O₃ and BaTiO₃, were missed by 0.4 to 0.6 J/m², and leave those figures nearly as they are. Only 16 of the listed crystals were compared, so the rest are unchecked, as are films of Sb, Bi and compounds.", "properties": {"work of adhesion": {"bar": "missed, with an error in a change of 0.73 J/m² where at most 0.45 was allowed, and 73% of signs right where 80% were needed", "least_change_taken_as_resolved": "0.8 J/m²"}}, "failed": {"a work of adhesion's change between two substrates": "an error in a change of 0.68 J/m², against a bar of 0.45 and 0.60 for predicting no change"}}, "known_limit": "The work to part is the strained film's, while the metal's surface energy is the unstrained one. The contact angle, the cap on the work of adhesion and any interface energy therefore mix the two, and may be biased where the strain changes the film's area by over 5%, as it does in this cell. The size of that bias wasn't calculated.", "warnings": ["There is no Hubbard U, and no spin unless the metal is a magnet, so electrons that pass to the oxide's cations are poorly described."], "work_of_adhesion_J_per_m2": 0.7, "work_to_part_J_per_m2": 0.7, "work_to_part_before_sides_relax_J_per_m2": 0.84, "work_to_part_by_PET_MAD_J_per_m2": 0.27, "given_back_as_sides_relax_J_per_m2": {"film": 0.01, "ceramic": 0.13}, "contact_angle_degrees": 120, "metal_surface_energy_J_per_m2": 1.39, "ceramic_surface_energy_mean_of_both_faces_J_per_m2": 1.24, "first_layer_above_highest_ceramic_atom_angstrom": 2.26, "first_layer_to_nearest_ceramic_atom": {"Au–O": {"least_angstrom": 2.4, "mean_angstrom": 2.93, "film_atoms": 14, "film_atoms_near_the_least": 5, "near_means_within_angstrom": 0.35}, "Au–Nb": {"least_angstrom": 2.78, "mean_angstrom": 3.51, "film_atoms": 14, "film_atoms_near_the_least": 4, "near_means_within_angstrom": 0.35}}, "in_the_top_angstrom_of_a_cell_of_the_bare_face": "2 O and 1 Nb", "area_angstrom2": 110.4, "film_principal_strains": [-0.0132, -0.0496], "angle_as_laid_between_film_shortest_in_plane_bond_and_face_shortest_repeat_degrees": 0.0, "k_mesh": [5, 2, 1], "electron_barrier_with_HSE06_edges_eV": 1.85, "ceramic_HSE06_gap_on_its_mesh_eV": 4.18, "barrier_range_over_the_middle_atoms_eV": 0.71, "barrier_definition": "The bulk's HSE06 conduction edge, lined up on the electrostatic potential at the slab's middle atoms, less the slab's r²SCAN+rVV10 Fermi level. The range is the span of those atoms' line-ups. That span is between single sites of a thin, relaxed slab, and isn't the mean's error. In 173 test designs the innermost atoms alone moved the mean by at most about 0.25 eV.", "bulk_HSE06_and_r2SCAN_edges_seconds_on_16_CPUs": 34, "crystals": ["Nb₂O₅ is indexed in C2/c, with a = 12.775 Å, b = 4.868 Å, c = 5.549 Å, β = 105.1°, as DFT relaxed it. It started from the Crystallography Open Database's entry 1528678, which PET-MAD relaxed first."], "structure_relaxed_by_PET_MAD": {"cell_angstrom": [[5.549, 0.0, 0.0], [0.568, 19.892, 0.0], [0.0, 0.0, 28.226]], "elements": ["O", "O", "O", "Nb", "Nb", "Nb", "O", "O", "O", "O", "O", "O", "O", "O", "O", "Nb", "Nb", "Nb", "O", "O", "O", "O", "O", "O", "Nb", "Nb", "Nb", "O", "O", "O", "O", "O", "O", "O", "O", "O", "Nb", "Nb", "Nb", "O", "O", "O", "O", "O", "O", "Nb", "Nb", "Nb", "O", "O", "O", "O", "O", "O", "O", "O", "O", "Nb", "Nb", "Nb", "O", "O", "O", "O", "O", "O", "Nb", "Nb", "Nb", "O", "O", "O", "O", "O", "O", "O", "O", "O", "Nb", "Nb", "Nb", "O", "O", "O", "Au", "Au", "Au", "Au", "Au", "Au", "Au", "Au", "Au", "Au", "Au", "Au", "Au", "Au", "Au", "Au", "Au", "Au", "Au", "Au", "Au", "Au", "Au", "Au", "Au", "Au", "Au", "Au", "Au", "Au", "Au", "Au", "Au", "Au", "Au", "Au", "Au", "Au", "Au", "Au", "Au", "Au", "Au", "Au", "Au", "Au", "Au", "Au", "Au", "Au", "Au", "Au", "Au", "Au", "Au", "Au"], "positions_angstrom": [[5.2, 4.59, 5.5], [3.54, 11.22, 5.5], [1.88, 17.851, 5.5], [0.198, 2.82, 6.123], [4.086, 9.451, 6.123], [2.426, 16.082, 6.123], [0.238, 0.98, 5.635], [4.127, 7.611, 5.635], [2.467, 14.241, 5.635], [2.701, 0.565, 6.574], [1.041, 7.196, 6.574], [4.93, 13.827, 6.574], [1.877, 3.055, 6.653], [5.766, 9.686, 6.653], [4.106, 16.317, 6.653], [4.892, 6.073, 6.728], [3.232, 12.704, 6.728], [1.572, 19.334, 6.728], [4.564, 2.692, 7.504], [2.904, 9.323, 7.504], [1.244, 15.953, 7.504], [3.436, 5.454, 7.614], [1.776, 12.084, 7.614], [5.664, 18.715, 7.614], [2.927, 1.779, 7.975], [1.267, 8.409, 7.975], [5.156, 15.04, 7.975], [0.596, 5.135, 8.11], [4.485, 11.765, 8.11], [2.825, 18.396, 8.11], [1.062, 0.92, 8.455], [4.951, 7.551, 8.455], [3.291, 14.182, 8.455], [3.86, 0.566, 9.093], [2.2, 7.197, 9.093], [0.54, 13.828, 9.093], [2.033, 5.09, 9.238], [0.373, 11.721, 9.238], [4.262, 18.351, 9.238], [2.501, 3.235, 9.247], [0.841, 9.866, 9.247], [4.73, 16.496, 9.247], [5.331, 2.908, 10.291], [3.655, 9.533, 10.292], [2.0, 16.145, 10.316], [0.16, 1.112, 10.208], [4.055, 7.734, 10.212], [2.385, 14.359, 10.213], [3.906, 5.54, 10.278], [2.244, 12.173, 10.277], [0.58, 18.798, 10.291], [1.165, 5.232, 10.961], [5.048, 11.865, 10.964], [3.387, 18.497, 10.953], [1.653, 1.045, 11.267], [5.549, 7.672, 11.264], [3.88, 14.303, 11.295], [4.838, 4.436, 11.486], [3.169, 11.057, 11.478], [1.523, 17.705, 11.495], [4.395, 0.753, 11.758], [2.744, 7.358, 11.761], [1.071, 13.97, 11.786], [3.284, 3.502, 12.16], [1.61, 10.162, 12.182], [5.546, 16.758, 12.216], [2.885, 0.158, 12.595], [1.23, 6.768, 12.598], [5.087, 13.412, 12.608], [0.449, 3.195, 12.911], [4.334, 9.796, 12.876], [2.74, 16.467, 12.916], [5.074, 5.663, 12.851], [3.416, 12.272, 12.864], [1.763, 18.922, 12.861], [2.026, 5.36, 13.786], [5.881, 11.966, 13.838], [4.279, 18.641, 13.72], [2.077, 3.436, 13.551], [0.384, 10.05, 13.562], [4.336, 16.716, 13.612], [2.582, 1.504, 13.934], [0.972, 8.151, 13.883], [4.844, 14.767, 13.957], [5.955, 23.284, 16.267], [5.824, 20.455, 16.316], [5.736, 17.619, 16.213], [5.76, 14.803, 16.306], [5.668, 11.937, 16.29], [5.478, 9.108, 16.286], [5.994, 26.12, 16.312], [8.735, 23.335, 16.32], [8.593, 20.437, 16.304], [8.503, 17.56, 16.247], [8.512, 14.76, 16.3], [8.443, 11.945, 16.276], [8.271, 9.132, 16.288], [8.783, 26.172, 16.294], [7.352, 24.735, 18.486], [7.281, 21.884, 18.484], [7.182, 19.032, 18.448], [7.106, 16.206, 18.47], [7.058, 13.365, 18.454], [6.958, 10.529, 18.478], [6.86, 7.682, 18.462], [4.582, 24.726, 18.49], [4.508, 21.883, 18.487], [4.401, 19.042, 18.451], [4.337, 16.211, 18.481], [4.293, 13.361, 18.462], [4.186, 10.531, 18.475], [4.083, 7.68, 18.462], [5.932, 23.32, 20.676], [5.851, 20.478, 20.676], [5.77, 17.637, 20.676], [5.689, 14.795, 20.676], [5.608, 11.953, 20.676], [5.526, 9.112, 20.676], [6.014, 26.162, 20.676], [8.707, 23.32, 20.676], [8.626, 20.478, 20.676], [8.544, 17.637, 20.676], [8.463, 14.795, 20.676], [8.382, 11.953, 20.676], [8.301, 9.112, 20.676], [8.788, 26.162, 20.676], [7.36, 24.741, 22.726], [7.279, 21.899, 22.726], [7.198, 19.058, 22.726], [7.117, 16.216, 22.726], [7.035, 13.374, 22.726], [6.954, 10.532, 22.726], [6.873, 7.691, 22.726], [4.586, 24.741, 22.726], [4.505, 21.899, 22.726], [4.424, 19.058, 22.726], [4.342, 16.216, 22.726], [4.261, 13.374, 22.726], [4.18, 10.532, 22.726], [4.099, 7.691, 22.726]]}, "structure_relaxed_by_DFT": {"cell_angstrom": [[5.549, 0.0, 0.0], [0.568, 19.892, 0.0], [0.0, 0.0, 28.226]], "elements": ["O", "O", "O", "Nb", "Nb", "Nb", "O", "O", "O", "O", "O", "O", "O", "O", "O", "Nb", "Nb", "Nb", "O", "O", "O", "O", "O", "O", "Nb", "Nb", "Nb", "O", "O", "O", "O", "O", "O", "O", "O", "O", "Nb", "Nb", "Nb", "O", "O", "O", "O", "O", "O", "Nb", "Nb", "Nb", "O", "O", "O", "O", "O", "O", "O", "O", "O", "Nb", "Nb", "Nb", "O", "O", "O", "O", "O", "O", "Nb", "Nb", "Nb", "O", "O", "O", "O", "O", "O", "O", "O", "O", "Nb", "Nb", "Nb", "O", "O", "O", "Au", "Au", "Au", "Au", "Au", "Au", "Au", "Au", "Au", "Au", "Au", "Au", "Au", "Au", "Au", "Au", "Au", "Au", "Au", "Au", "Au", "Au", "Au", "Au", "Au", "Au", "Au", "Au", "Au", "Au", "Au", "Au", "Au", "Au", "Au", "Au", "Au", "Au", "Au", "Au", "Au", "Au", "Au", "Au", "Au", "Au", "Au", "Au", "Au", "Au", "Au", "Au", "Au", "Au", "Au", "Au"], "positions_angstrom": [[5.2, 4.59, 5.5], [3.54, 11.22, 5.5], [1.88, 17.851, 5.5], [0.198, 2.82, 6.123], [4.086, 9.451, 6.123], [2.426, 16.082, 6.123], [0.238, 0.98, 5.635], [4.127, 7.611, 5.635], [2.467, 14.241, 5.635], [2.701, 0.565, 6.574], [1.041, 7.196, 6.574], [4.93, 13.827, 6.574], [1.877, 3.055, 6.653], [5.766, 9.686, 6.653], [4.106, 16.317, 6.653], [4.892, 6.073, 6.728], [3.232, 12.704, 6.728], [1.572, 19.334, 6.728], [4.564, 2.692, 7.504], [2.904, 9.323, 7.504], [1.244, 15.953, 7.504], [3.436, 5.454, 7.614], [1.776, 12.084, 7.614], [5.664, 18.715, 7.614], [2.927, 1.779, 7.975], [1.267, 8.409, 7.975], [5.156, 15.04, 7.975], [0.596, 5.135, 8.11], [4.485, 11.765, 8.11], [2.825, 18.396, 8.11], [1.062, 0.92, 8.455], [4.951, 7.551, 8.455], [3.291, 14.182, 8.455], [3.86, 0.566, 9.093], [2.2, 7.197, 9.093], [0.54, 13.828, 9.093], [2.033, 5.09, 9.238], [0.373, 11.721, 9.238], [4.262, 18.351, 9.238], [2.501, 3.235, 9.247], [0.841, 9.866, 9.247], [4.73, 16.496, 9.247], [5.343, 2.919, 10.272], [3.678, 9.549, 10.258], [2.017, 16.163, 10.268], [0.146, 1.112, 10.192], [4.042, 7.736, 10.194], [2.372, 14.364, 10.191], [3.901, 5.538, 10.271], [2.241, 12.173, 10.262], [0.576, 18.802, 10.271], [1.161, 5.23, 10.953], [5.048, 11.868, 10.954], [3.379, 18.496, 10.941], [1.634, 1.023, 11.259], [5.534, 7.65, 11.248], [3.862, 14.283, 11.276], [4.823, 4.427, 11.483], [3.158, 11.048, 11.464], [1.503, 17.691, 11.477], [4.381, 0.749, 11.734], [2.733, 7.37, 11.732], [1.058, 13.986, 11.744], [3.282, 3.49, 12.136], [1.61, 10.14, 12.121], [5.509, 16.747, 12.124], [2.876, 0.129, 12.572], [1.227, 6.752, 12.575], [5.09, 13.39, 12.574], [0.42, 3.186, 12.911], [4.314, 9.793, 12.853], [2.68, 16.441, 12.875], [5.058, 5.651, 12.857], [3.396, 12.259, 12.861], [1.731, 18.898, 12.855], [2.011, 5.356, 13.756], [5.882, 11.964, 13.774], [4.242, 18.61, 13.706], [2.056, 3.422, 13.525], [0.375, 10.032, 13.506], [4.297, 16.688, 13.525], [2.557, 1.485, 13.892], [0.932, 8.143, 13.847], [4.825, 14.769, 13.901], [5.972, 23.287, 16.116], [5.833, 20.46, 16.17], [5.748, 17.613, 16.11], [5.72, 14.806, 16.183], [5.622, 11.93, 16.159], [5.492, 9.101, 16.213], [5.988, 26.112, 16.182], [8.752, 23.341, 16.244], [8.598, 20.445, 16.178], [8.513, 17.568, 16.152], [8.471, 14.771, 16.165], [8.399, 11.947, 16.121], [8.284, 9.15, 16.14], [8.779, 26.189, 16.147], [7.359, 24.736, 18.332], [7.284, 21.885, 18.327], [7.185, 19.039, 18.285], [7.102, 16.204, 18.323], [7.043, 13.361, 18.284], [6.956, 10.527, 18.327], [6.863, 7.676, 18.303], [4.593, 24.727, 18.328], [4.517, 21.883, 18.324], [4.407, 19.047, 18.295], [4.333, 16.206, 18.334], [4.274, 13.356, 18.29], [4.176, 10.532, 18.323], [4.078, 7.674, 18.298], [5.929, 23.308, 20.474], [5.848, 20.466, 20.474], [5.767, 17.624, 20.474], [5.686, 14.783, 20.474], [5.605, 11.941, 20.474], [5.523, 9.099, 20.474], [6.011, 26.15, 20.474], [8.704, 23.308, 20.474], [8.622, 20.466, 20.474], [8.541, 17.624, 20.474], [8.46, 14.783, 20.474], [8.379, 11.941, 20.474], [8.298, 9.099, 20.474], [8.785, 26.15, 20.474], [7.357, 24.729, 22.525], [7.276, 21.887, 22.525], [7.195, 19.045, 22.525], [7.114, 16.204, 22.525], [7.032, 13.362, 22.525], [6.951, 10.52, 22.525], [6.87, 7.678, 22.525], [4.583, 24.729, 22.525], [4.502, 21.887, 22.525], [4.42, 19.045, 22.525], [4.339, 16.204, 22.525], [4.258, 13.362, 22.525], [4.177, 10.52, 22.525], [4.096, 7.678, 22.525]]}, "run_times": ["search of a film's placings with PET-MAD (140 atoms): 157 s on 16 vCPUs (Intel Xeon).", "r²SCAN+rVV10 relaxation of a slab, 5 runs (56 to 140 atoms): 172 to 1,718 s each on 16 vCPUs (AMD EPYC, Intel Xeon).", "r²SCAN+rVV10 levels of a slab (140 atoms): 237 s on 16 vCPUs (Intel Xeon)."]}